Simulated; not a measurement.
{"formula": "Zr3SnC", "space_group": "Cmcm", "property": "relaxed structure and formation energy", "method": {"name": "r²SCAN", "program": "dft", "known_error": "On alloys and other crystals with few anions or none in our tests, it missed measured formation enthalpies by 0.05 eV per atom and volumes by 1.5% on average. Its competing phases and elements may have used one too. Put on one zero, their energies agreed within 0.13 meV per atom in nine of ten, but about one magnetic run in fifty ended in another state."}, "notes": ["A learned potential took the relaxation's first steps, and DFT finished it. No distortion of lower symmetry was looked for, except any that an order of spins or orbitals brings, so the crystal may be unstable against one.", "The values with spin–orbit coupling rest on a further run, with no atom moved. All the others leave it out.", "The hull is built from a list of measured and predicted phases of these elements, in the same method. Most of those were relaxed by a learned potential and then loosely by DFT, which in a few left the potential's cell as it was.", "In our tests the cohesive energies of 22 transition metals missed by 0.4 eV per atom on average, and a compound carries its elements' errors in proportion.", "The states at the Fermi level are averaged over about 0.1 eV.", "A label such as Zr1 counts that element's sites, in the structure's order.", "Our list of phases has no other structure of this formula, so none was compared.", "r²SCAN puts grey tin, the reference for Sn, about 0.1 eV per atom too far below white tin, the metal (against the real difference in Mehl et al., arXiv:2010.07168). So a metal's formation energy can be about 0.1 eV too high for each Sn atom, as our fit to measured intermetallics also finds, with a wide scatter. That changes its energy above the hull only where elemental Sn is a competing phase."], "values": {"formation_energy_eV_per_atom": -0.792, "energy_above_hull_meV_per_atom": 0, "cohesive_energy_eV_per_atom": 6.38, "band_gap_eV": 0.0, "states_at_fermi_level_per_eV_per_atom": 0.48, "unenhanced_sommerfeld_coefficient_mJ_per_K2_per_mol_of_atoms": 1.14, "density_g_per_cm3": 7.06, "volume_Å3_per_atom": 19.03, "magnetic_order": "none", "formation_energy_with_spin_orbit_eV_per_atom": -0.793, "band_gap_with_spin_orbit_eV": 0.0, "states_at_fermi_level_with_spin_orbit_per_eV_per_atom": 0.49, "dimensions_of_bonding": 3, "is_polar": false, "nearest_neighbours_Å": {"Zr–C": 2.3, "Zr–Sn": 3.01}, "neighbours": {"Zr1": "2 C at 2.35 Å (156° apart), 3 Sn (2 at 3.02 and 1 at 3.51 Å) and 10 Zr (4 at 3.23, 4 at 3.34 and 2 at 3.46 Å)", "Zr2": "2 C at 2.30 Å (97° apart), 3 Sn (2 at 3.01 and 1 at 3.07 Å) and 9 Zr at 3.04 to 3.59 Å", "Sn": "9 Zr (8 at 3.01 to 3.07 and 1 at 3.51 Å) and 2 Sn at 3.46 Å", "C": "6 Zr (4 at 2.30 and 2 at 2.35 Å) [CZr₆ octahedron, angles 83 to 97°]"}, "lowest_mixture_of_other_formulas": [{"formula": "Zr5Sn3", "space_group": "P6_3/mcm", "share_of_atoms": 0.533, "formation_energy_eV_per_atom": -0.633, "structure_is_from": "the Materials Project"}, {"formula": "Zr6C5", "space_group": "C2/m", "share_of_atoms": 0.244, "formation_energy_eV_per_atom": -0.975, "structure_is_from": "Alexandria"}, {"formula": "Zr3C2", "space_group": "Fddd", "share_of_atoms": 0.222, "formation_energy_eV_per_atom": -0.885, "structure_is_from": "OQMD"}], "energy_above_that_mixture_meV_per_atom": -19}, "structure": {"cell": {"a": 3.459, "b": 11.978, "c": 9.185}, "sites": [["Zr", "4c", 0, 0.0403, 0.25], ["Zr", "8f", 0, 0.3772, 0.0422], ["Sn", "4c", 0, 0.7471, 0.25], ["C", "4a", 0, 0, 0]], "relaxed_in": "r²SCAN", "before_relaxation": {"source": "a calculated one from the Open Quantum Materials Database", "space_group": "Cmcm", "cell": {"a": 3.46, "b": 12.023, "c": 9.221}, "sites": [["Zr", "4c", 0, 0.0393, 0.25], ["Zr", "8f", 0, 0.3771, 0.0416], ["Sn", "4c", 0, 0.7469, 0.25], ["C", "4a", 0, 0, 0]]}}, "notes_on_the_results": {"notes": ["The formation energy is relative to ω-Zr (lower in r²SCAN than its usual form), grey Sn and graphite.", "The relaxed crystal is itself among the listed phases, one from OQMD.", "No lower state came from starting with parallel spins."]}, "run_times": {"relaxation_and_ground_state": ["The learned potential PET-MAD, first guess at the structure, which DFT may not use (10 atoms): 13 s on 4 vCPUs (AMD EPYC).", "r²SCAN single point, 5 runs (10 atoms): from 10 s (160 k-points, light settings) to 23 s (450 k-points) on 4 vCPUs (AMD EPYC), summing to 90 s.", "r²SCAN relaxation (10 atoms, 192 k-points, 5 steps): 8 s on 16 vCPUs (AMD EPYC).", "r²SCAN single point with band energies (10 atoms, 288 k-points, bands at 242 k-points): 15 s on 16 vCPUs (AMD EPYC).", "r²SCAN single point with density of states (10 atoms, 108 k-points, 864-point k-mesh for the density of states): 9 s on 16 vCPUs (AMD EPYC).", "r²SCAN+SOC single point with density of states (10 atoms, 108 k-points, 864-point k-mesh for the density of states): 35 s on 16 vCPUs (AMD EPYC).", "Together these used 25 vCPU-minutes."]}}